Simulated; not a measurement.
{"formula": "Sc2Ni2Zn", "space_group": "P4/mbm", "property": "electric field gradients and quadrupole couplings", "method": {"name": "r²SCAN", "program": "our DFT code", "known_error": "In our tests on 74 crystals, 83 quadrupole couplings of various elements lay typically 10% from the measured ones, and within 25% four times in five, though small ones can be far off."}, "notes": ["The gradients are for atoms at rest. Vzz is the tensor's principal value of largest size. A coupling is the size of eQVzz/h, for the isotope's tabulated quadrupole moment Q (Stone, IAEA, INDC(NDS)-0833, 2021).", "The gradient at Ni is less sure than the known error says. In our repeats of gradients over 0.3 × 10²¹ V/m² that passed our other checks, our DFT code's and VASP's sizes differed by over a quarter at 17 of 48 sites of Ni and 12 of 44 of Ir, against 4% of all others."], "caution": "Some of these results are doubtful; see the notes after them.", "structure": {"cell": {"a": 6.791, "c": 3.423}, "sites": [["Sc", "4g", 0.1757, 0.6757, 0], ["Ni", "4h", 0.3745, 0.8745, 0.5], ["Zn", "2b", 0, 0, 0.5]], "relaxed_in": "r²SCAN", "starting_structure": "a calculated one from the Alexandria database"}, "values": {"sites": {"Sc": {"Vzz_1e21_V_per_m2": 2.37, "asymmetry": 0.04, "Vzz_axis": "at right angles to c", "isotope": "45Sc", "quadrupole_coupling_size_MHz": 12.6, "highest_NQR_line_MHz": 2.71}, "Ni": {"Vzz_1e21_V_per_m2": 5.06, "asymmetry": 0.19, "isotope": "61Ni", "quadrupole_coupling_size_MHz": 19.8, "highest_NQR_line_MHz": 9.97}, "Zn": {"Vzz_1e21_V_per_m2": 5.25, "asymmetry": 0.0, "isotope": "67Zn", "quadrupole_coupling_size_MHz": 15.5, "highest_NQR_line_MHz": 4.65}}}, "ground_state": {"method": "r²SCAN", "program": "our DFT code", "energy_above_hull_meV_per_atom": 67, "magnetic_order": "none"}, "notes_on_the_results": {"notes": ["Among the atoms of Sc, Vzz lies along 2 different directions.", "At Ni and Zn, a coarser mesh of k-points may change the gradient by up to a quarter, or by 0.04 × 10²¹ V/m² where it is small.", "The remaining notes are on the crystal's structure and ground state.", "The crystal lies 67 meV per atom above another structure of this formula, one from OQMD in space group Immm."]}, "run_times": {"this_property": ["Our DFT code, r²SCAN single point with electric field gradients (10 atoms, 2,448 k-points): 30 s on 16 vCPUs (Intel Xeon).", "Our DFT code, r²SCAN single point with electric field gradients (10 atoms, 1,176 k-points): 52 s on 4 vCPUs (Intel Xeon).", "Together these used 11 vCPU-minutes."]}}